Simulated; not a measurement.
{"formula": "Ca2IrC", "space_group": "P4/mmm", "property": "optical response and colour of a metal", "method": {"name": "r²SCAN", "program": "dft", "known_error": "In our tests on 21 metals, its reflectance near 633 nm missed the measured one by 4 percentage points in the median, but by 19 to 28 in copper, TiN and AuAl₂, and in an earlier test by 38 in VN."}, "notes": ["The spectrum is that of independent particles, without local fields or spin–orbit coupling. The free electrons' damping isn't calculated, but taken as 0.1 eV. The transitions between bands are smeared by 0.1 eV, and their lifetimes, which would smooth peaks and dips, are left out.", "A reflectance is a flat surface's at normal incidence, and the colour is that of its mirror reflection in daylight. They and ε are means over polarisations. The film is free-standing and has that mean ε, and the sunlight is AM1.5G. The sphere is far smaller than the wavelength, and a value for a range is a mean over photon energy. The dip is the lowest clear local minimum from 390 to 750 nm, and its place is only rough.", "These are the figures of the magnetic order that is given, and can change much with that order. The plasma energy and colour can be far off if the moments are false.", "The lowest plasmon is taken as the first energy at which ε₁ rises through zero with an ε₂ under 2, or under 5 if that zero is sharp. The strongest peak of energy loss can lie far higher. Over 8 eV ε₁ often grazes zero, so the plasmon can be many eV wide, and another zero could have counted. Its energy hasn't been tested against measurement."], "caution": "The crystal's structure or ground state is in some doubt; see the notes after the results.", "values": {"unscreened_plasma_energy_of_free_electrons_eV": 4.17, "least_unscreened_plasma_energy_over_polarisations_eV": 2.07, "polarisation_of_plasmon_and_onset": "along c", "lowest_plasmon_eV": 13.53, "interband_onset_eV": null, "reflectance_percent": {"450 nm": 31, "550 nm": 37, "633 nm": 37, "650 nm": 35}, "permittivity_at_633_nm": {"ε1": 0.39, "ε2": 8.7}, "dip_in_reflectance": {"wavelength_nm": 470, "reflectance_percent": 30}, "interband_ε2": {"0.5 eV": 8.5, "0.75 eV": 9.4, "1 eV": 11, "1.25 eV": 6.1, "1.5 eV": 6.7, "2 eV": 8.1, "3 eV": 5.7, "5 eV": 2.8}, "colour_CIELAB": {"L*": 67, "a*": 0, "b*": 7, "C*": 7}, "sunlight_absorbed_by_an_opaque_piece_percent": 58, "daylight_through_a_10_nm_film_percent": 57, "width_of_hyperbolic_range_eV": 0.0, "absorption_of_a_small_sphere_in_water_um2_per_um3": {"400 to 700 nm": 22, "700 to 1350 nm": 11}, "mean_interband_ε2_from_800_to_2500_nm": 8.4}, "structure": {"cell": {"a": 5.111, "c": 3.817}, "sites": [["Ca", "2e", 0, 0.5, 0.5], ["Ir", "1a", 0, 0, 0], ["C", "1b", 0, 0, 0.5]], "relaxed_in": "r²SCAN", "starting_structure": "a calculated one from the Alexandria database"}, "ground_state": {"method": "r²SCAN", "program": "dft", "energy_above_hull_meV_per_atom": 49, "magnetic_order": "ferromagnetic", "kind_of_order_is_decided_in_this_method": false}, "notes_on_the_results": {"notes": ["The free electrons' plasma energy is 4.17 eV (2.1 across c and 6.6 along c). The plasmon is given for light polarised along c, where the crystal conducts best. That polarisation's ε₁ first rises through zero at 5.25 eV, but with an ε₂ of 3.1 that is too damped to count as a plasmon. With such a loss a zero counts only if its width is under a fifth of its energy, and this one's width is 3.81 eV. The lowest zero that is sharp, or has little loss, is the plasmon at 13.53 eV. By axis, the lowest plasmons are: 4.50 eV (a zero at 0.59 eV is too damped) across c and none under 8 eV (a zero at 5.25 eV is too damped) along c.", "Up to 8 eV, the mean ε₂ of the transitions between bands has 5 peaks, of which the lowest in energy and the most prominent are 12 at 0.9 eV, 8.5 at 2.0 eV, 6.2 at 3.4 eV and 3.6 at 5.9 eV. For light polarised along c, the ε₂ of the transitions between bands is already over 1 at 0.3 eV, the lowest energy that is looked at, so no onset is given. A clear window, in which it stays under 1 just above the plasmon, is looked for only where the plasmon lies under 5 eV.", "At 633 nm, by axis, ε is 4.4 + 5.4i across c and −7.7 + 15i along c. Depending on the polarisation, it reflects 25% across c and 61% along c, a contrast of 36 points.", "Between 0.5 and 5 eV, a small sphere of it in water absorbs with its most prominent peak at 4.40 eV, where its cross-section for each volume is 87 μm² per μm³ and ε is −1.5 + 3.6i for the polarisation that absorbs most. The sphere's plasmon needs ε₁ near −3.5 and a small ε₂.", "From 1.26 eV to 4.21 eV, ε₁ is negative for one polarisation and positive for another, and that is the widest of several such stretches. But to count as hyperbolic it has to be larger in size than ε₂ in both, and no such range is 0.05 eV wide. Within that stretch it comes nearest at 1.70 eV, where ε is 3.2 + 3.7i across c and −7.5 + 8.8i along c.", "The remaining notes are on the crystal's structure and ground state.", "The magnetic order is undecided, since no order with opposed spins was tried. DFT often gives a metal weak moments that the real one lacks, so this one's may not be real."]}, "run_times": {"this_property": ["r²SCAN single point with independent-particle optics (4 atoms, 1,944 k-points, 972-point k-mesh for the optics, 66 bands, k·p interpolation between the k-points, spin-polarised): 1.9 min on 4 vCPUs (Intel Xeon)."]}}